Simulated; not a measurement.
{"formula": "Ca5Zn2N", "space_group": "Pnma", "property": "electric field gradients and quadrupole couplings", "method": {"name": "r²SCAN", "program": "dft", "known_error": "These runs use the DFT code's usual PAW data, as the ground state did."}, "notes": ["The gradients are for atoms at rest. Vzz is the tensor's principal value of largest size. A coupling is the size of eQVzz/h, for the isotope's tabulated quadrupole moment Q (Stone, IAEA, INDC(NDS)-0833, 2021). A site's number counts its element's sites in the structure's order.", "The gradients are those of the magnetic state, whose order, uneven filling of the orbitals or slight distortion can give a site a gradient or an asymmetry that the structure's symmetry forbids. Where it makes a site's atoms differ, the largest is given. An NQR line leaves out the hyperfine field of that order, which would split it."], "caution": "The crystal's structure or ground state is in some doubt; see the notes after the results.", "structure": {"cell": {"a": 9.015, "b": 6.813, "c": 13.642}, "sites": [["Ca", "4a", 0, 0, 0], ["Ca", "4c", 0.0522, 0.25, 0.2067], ["Ca", "4c", 0.2706, 0.25, 0.884], ["Ca", "8d", 0.1569, 0.5001, 0.6042], ["Zn", "4c", 0.2025, 0.25, 0.4088], ["Zn", "4c", 0.4641, 0.25, 0.7081], ["N", "4c", 0.1781, 0.25, 0.0544]], "relaxed_in": "r²SCAN", "starting_structure": "a calculated one from the Alexandria database"}, "values": {"sites": {"Ca1": {"Vzz_1e21_V_per_m2": -7.87, "asymmetry": 0.22, "isotope": "43Ca", "quadrupole_coupling_size_MHz": 7.76, "highest_NQR_line_MHz": 1.66}, "Ca2": {"Vzz_1e21_V_per_m2": -3.7, "asymmetry": 0.01, "isotope": "43Ca", "quadrupole_coupling_size_MHz": 3.65, "highest_NQR_line_MHz": 0.782}, "Ca3": {"Vzz_1e21_V_per_m2": -3.93, "asymmetry": 0.24, "isotope": "43Ca", "quadrupole_coupling_size_MHz": 3.87, "highest_NQR_line_MHz": 0.825}, "Ca4": {"Vzz_1e21_V_per_m2": -5.03, "asymmetry": 0.2, "isotope": "43Ca", "quadrupole_coupling_size_MHz": 4.96, "highest_NQR_line_MHz": 1.06}, "Zn1": {"Vzz_1e21_V_per_m2": -3.49, "asymmetry": 0.09, "isotope": "67Zn", "quadrupole_coupling_size_MHz": 10.3, "highest_NQR_line_MHz": 3.09}, "Zn2": {"Vzz_1e21_V_per_m2": 4.5, "asymmetry": 0.56, "isotope": "67Zn", "quadrupole_coupling_size_MHz": 13.3, "highest_NQR_line_MHz": 3.78}, "N": {"Vzz_1e21_V_per_m2": 0.44, "asymmetry": 0.44, "Vzz_axis": "along c", "isotope": "14N", "quadrupole_coupling_size_MHz": 0.216, "highest_NQR_line_MHz": 0.186}}}, "ground_state": {"method": "r²SCAN", "program": "dft", "energy_above_hull_meV_per_atom": 67, "magnetic_order": "ferrimagnetic", "kind_of_order_is_decided_in_this_method": false}, "notes_on_the_results": {"notes": ["At Ca1, Ca2, Ca3, Ca4, Zn1 and Zn2, a coarser mesh of k-points may change the gradient by up to a quarter, or by 0.04 × 10²¹ V/m² where it is small.", "The remaining notes are on the crystal's structure and ground state.", "The magnetic order is undecided, since the lowest states are too close to rank with confidence. DFT often gives a metal weak moments that the real one lacks, so this one's may not be real."]}, "run_times": {"this_property": ["r²SCAN single point with electric field gradients (32 atoms, 120 k-points, spin-polarised): 5.8 min on 16 vCPUs (Intel Xeon).", "r²SCAN single point with electric field gradients on a coarser k-mesh as a check (32 atoms, 72 k-points, spin-polarised): 2.4 min on 16 vCPUs (Intel Xeon).", "Together these used 2.2 vCPU-hours."]}}